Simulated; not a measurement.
{"material": "amorphous SiO₂/largely crystalline HfO₂ with an oxide layer of 75% Y and 25% Ti", "family": "dipole layers between amorphous silica and largely crystalline hafnia", "design": {"dopant": "Ti", "codopant": "Y", "share": 75}, "added_cations_1e14_per_cm2": {"Ti": 1.81, "Y": 5.44}, "method": "Learned potentials made this structure. NEP89 quenched the two films, and PET-MAD relaxed them, and then, with every mass set to 25 u, melted the middle of the stack at 5000 K, held it at 3200 K for 4.5 ps, cooled it to 1400 K in 9 ps and then to 100 K, and relaxed it. r²SCAN at 500 eV (PAW, Γ point, dipole correction) then relaxed it for up to 12 steps, towards 0.12 eV/Å. Atoms tagged 0 stayed where the potentials put them, and those tagged 2 moved as one body. The undoped stacks' and crystalline oxides' values were calculated beforehand in the DFT code, with the same PAW files. A threshold shift is the vacuum step of a blank, which is the same stack with a layer of HfO₂, less this stack's.", "check_against_measurements": "This method missed its check: for six elements, differences between mean shifts were 0.32 V off, where 0.25 was allowed and predicting no change gives 0.44. That supports a large change's direction, and not its size. The other quantities are unchecked. Measured with Ti alone, in other stacks: about +0.25 V for 1 nm of its oxide (Maeng et al., Applied Physics Letters 96, 082905, 2010). Measured with Y alone, in other stacks: −0.14 V for 0.1 nm of its oxide, and −0.22 V for 0.7 nm (Zheng et al., IEEE Transactions on Electron Devices, 2022).", "limits": "There is no silicon channel, gate metal or fixed charge, and the layer was put at the interface by hand. The potentials have no explicit long-range electrostatics. PET-MAD's energies favour large dipoles more than r²SCAN's do, so it probably exaggerates differences between layers. The slab's free faces can set its gap. The melt's height is fixed by an assumed volume for each oxide, which the added thickness mostly repeats.", "note": "This is one small glass. Its step scatters from glass to glass by 0.6 to 1.2 V, depending on the layer, so only the mean of many is a prediction. A state's shares are as the DFT code divides it among the atoms, and another division would give other shares.", "zero_of_the_shifts": "The blank only adds HfO₂ to HfO₂, which should shift nothing, yet its vacuum step lies 0.26 ± 0.05 V from that of the stack with no layer, for an unknown cause. So the zero of these shifts is unsure by about that much, and those from the blank were mostly more negative than the measured ones. This layer's mean shift is negative from the blank and positive from the stack with no layer, so the calculation doesn't show which way it moves a threshold.", "threshold_shift_of_all_cells_V": {"mean": -0.217, "standard_error": 0.07, "cells": 128, "mean_from_the_stack_with_no_layer": 0.047}, "r2SCAN": {"vacuum_step_hafnia_less_silica_eV": -2.074, "slab_gap_eV": 3.786, "highest_filled_state_shares": {"O": 0.94, "Si": 0.02, "Hf": 0.02, "Y": 0.02, "Ti": 0.01}, "lowest_empty_state_shares": {"O": 0.4, "Si": 0.0, "Hf": 0.59, "Y": 0.01, "Ti": 0.0}, "threshold_shift_V": 1.278, "largest_force_left_eV_per_angstrom": 0.93, "dopants": {"Ti": {"effective_coordination_number": 4.13, "oxygen_bond_angstrom": 1.837, "share_of_its_oxygens_on_Si": 0.67, "share_of_its_oxygens_on_Hf": 0.44}, "Y": {"effective_coordination_number": 5.66, "oxygen_bond_angstrom": 2.274, "share_of_its_oxygens_on_Si": 0.15, "share_of_its_oxygens_on_Hf": 0.89}}, "Si_O_Si_bridges": 41, "oxygens_on_one_Si": 14, "O_O_bonds": 0}, "structure_from_the_learned_potentials": {"cell_angstrom": [10.5, 10.5, 29.0], "elements": "O Si O O Si O O O Si O O O Si Si O O Si O O Si Si Si O O O O O O O Si Si O O Si O Si Si O Si O O O O O O O Si O O Si O Si O Si O Si O O O Si O O O Si O O Si Si O O O O O O Hf O O Hf O Hf O Hf O O Hf O O O O O O Hf O O Hf Hf O O Hf O Hf O O O O O O Hf Hf Hf O Hf O Hf Hf O Hf O O O O Hf O O O Hf Hf O O Hf O O O Hf O O Hf O O O Hf O O O Y O Ti Y O Y O O O O O O Y O O Ti O Y Y O O", "tags": "111010011110011110000000011011011100110100001000111110100110100100001011222122221211212122112121111122112111112221121122112212211222121112221221111111111111111111111", "positions_angstrom": [[0.141, 6.422, 15.535], [2.118, 1.056, 10.84], [5.938, 6.115, 9.098], [5.727, 4.44, 7.282], [1.795, 8.493, 11.385], [9.86, 3.636, 5.883], [4.069, 10.345, 7.621], [4.578, 7.926, 10.125], [2.595, 3.188, 13.096], [6.835, 3.745, 9.55], [3.014, 7.744, 12.159], [3.89, 1.062, 5.279], [5.192, 7.603, 6.067], [4.578, 8.057, 11.771], [0.607, 5.307, 10.3], [1.446, 7.737, 9.995], [1.535, 6.267, 9.32], [2.062, 2.992, 5.631], [9.553, 6.292, 6.041], [6.739, 4.906, 8.44], [4.602, 10.347, 6.076], [10.162, 10.208, 6.508], [0.714, 2.523, 7.819], [4.682, 3.587, 5.194], [3.867, 2.398, 7.537], [8.072, 2.234, 14.096], [2.398, 1.858, 12.181], [0.279, 1.008, 5.711], [8.743, 2.026, 9.044], [8.427, 8.551, 9.372], [3.622, 2.554, 5.918], [10.018, 5.693, 12.875], [4.966, 9.533, 12.408], [9.567, 9.443, 12.01], [6.201, 0.14, 6.243], [4.479, 6.776, 8.91], [9.616, 5.744, 14.52], [0.684, 1.456, 10.189], [4.22, 1.172, 8.563], [3.295, 1.385, 9.809], [7.399, 4.626, 5.306], [4.439, 8.884, 5.369], [8.222, 4.952, 7.754], [5.248, 6.187, 5.272], [5.84, 1.38, 9.032], [1.017, 6.368, 7.748], [5.783, 4.693, 5.69], [9.318, 7.638, 8.376], [9.337, 4.336, 15.353], [0.332, 4.68, 11.815], [3.811, 2.904, 16.401], [5.301, 9.854, 13.991], [1.817, 4.423, 12.373], [8.778, 4.847, 6.207], [7.757, 7.451, 10.36], [7.301, 9.563, 6.746], [8.658, 9.953, 5.967], [7.241, 4.809, 12.541], [0.469, 8.654, 12.279], [10.303, 7.266, 7.132], [7.363, 1.779, 11.22], [10.142, 0.188, 8.063], [4.367, 7.405, 7.437], [7.178, 2.16, 9.647], [7.586, 9.566, 8.349], [0.325, 8.695, 6.478], [10.347, 1.604, 8.83], [0.586, 2.57, 6.203], [9.894, 3.357, 11.814], [6.732, 8.081, 6.344], [9.24, 9.506, 10.412], [2.257, 9.984, 11.039], [8.73, 9.444, 21.791], [5.231, 6.721, 21.99], [1.732, 8.195, 23.376], [4.113, 3.584, 13.374], [3.473, 1.799, 23.8], [10.478, 0.359, 22.27], [5.224, 4.192, 21.794], [10.478, 5.608, 22.277], [1.743, 2.858, 14.436], [5.233, 8.194, 23.381], [2.274, 0.485, 17.129], [5.222, 6.304, 18.138], [6.979, 0.357, 22.277], [3.445, 0.895, 20.157], [6.977, 1.797, 23.805], [8.868, 3.507, 17.905], [10.481, 9.49, 23.743], [1.729, 6.72, 21.988], [5.112, 1.104, 18.151], [9.044, 2.981, 19.897], [1.728, 1.471, 21.984], [10.464, 7.147, 20.222], [8.725, 2.944, 23.381], [5.231, 7.649, 16.341], [3.459, 5.993, 20.24], [6.834, 0.663, 20.097], [8.605, 2.517, 16.001], [7.388, 0.98, 16.871], [1.725, 2.943, 23.377], [6.984, 9.49, 23.753], [8.687, 6.364, 18.168], [7.1, 8.086, 16.383], [3.48, 7.051, 23.8], [8.812, 9.352, 18.607], [3.618, 8.51, 19.902], [5.27, 2.214, 19.9], [3.352, 10.096, 18.605], [5.45, 1.789, 16.233], [10.477, 1.796, 23.801], [3.479, 5.608, 22.275], [8.73, 6.721, 21.989], [1.83, 2.217, 16.246], [1.879, 7.363, 19.716], [8.728, 1.474, 21.988], [5.169, 7.233, 19.907], [3.894, 3.459, 19.229], [3.483, 9.493, 23.752], [10.482, 7.048, 23.804], [10.477, 4.312, 19.891], [8.576, 7.575, 19.721], [5.236, 9.441, 21.795], [5.229, 1.47, 21.991], [7.005, 6.035, 20.197], [8.732, 8.194, 23.378], [6.978, 5.606, 22.278], [4.77, 5.81, 15.698], [9.588, 0.47, 12.531], [3.478, 0.357, 22.274], [6.968, 4.239, 23.755], [1.735, 9.442, 21.79], [1.888, 6.28, 18.058], [5.225, 2.945, 23.38], [4.964, 9.141, 17.763], [10.428, 1.552, 19.932], [6.879, 10.098, 18.4], [8.719, 4.193, 21.797], [6.982, 7.047, 23.806], [1.725, 4.192, 21.794], [7.6, 6.666, 12.184], [10.47, 4.239, 23.751], [3.474, 4.242, 23.752], [5.64, 7.018, 12.476], [7.065, 4.928, 18.117], [9.551, 9.291, 15.583], [8.702, 2.072, 12.412], [0.002, 10.041, 17.353], [8.174, 6.586, 14.387], [3.527, 4.856, 17.521], [6.891, 9.77, 14.303], [6.918, 3.304, 19.608], [3.135, 5.883, 9.209], [10.349, 1.571, 16.407], [8.524, 8.492, 12.823], [6.706, 8.498, 19.668], [5.763, 4.619, 14.073], [4.53, 8.715, 14.869], [1.545, 9.071, 18.635], [8.163, 8.569, 14.854], [4.883, 0.803, 14.625], [1.745, 2.91, 19.881], [10.474, 5.282, 17.423], [6.57, 3.486, 16.12], [1.535, 3.602, 17.636]]}, "structure_after_r2SCAN": {"cell_angstrom": [10.5, 10.5, 29.0], "elements": "O Si O O Si O O O Si O O O Si Si O O Si O O Si Si Si O O O O O O O Si Si O O Si O Si Si O Si O O O O O O O Si O O Si O Si O Si O Si O O O Si O O O Si O O Si Si O O O O O O Hf O O Hf O Hf O Hf O O Hf O O O O O O Hf O O Hf Hf O O Hf O Hf O O O O O O Hf Hf Hf O Hf O Hf Hf O Hf O O O O Hf O O O Hf Hf O O Hf O O O Hf O O Hf O O O Hf O O O Y O Ti Y O Y O O O O O O Y O O Ti O Y Y O O", "tags": "111010011110011110000000011011011100110100001000111110100110100100001011222122221211212122112121111122112111112221121122112212211222121112221221111111111111111111111", "positions_angstrom": [[0.142, 6.469, 15.213], [2.069, 1.027, 10.83], [5.909, 6.08, 9.142], [5.727, 4.44, 7.282], [1.598, 8.455, 11.431], [9.86, 3.636, 5.883], [4.069, 10.345, 7.621], [4.534, 7.97, 10.078], [2.377, 3.202, 13.024], [6.85, 3.74, 9.548], [2.902, 7.757, 12.116], [3.89, 1.062, 5.279], [5.192, 7.603, 6.067], [4.425, 8.208, 11.687], [0.544, 5.239, 10.122], [1.337, 7.699, 10.024], [1.523, 6.262, 9.293], [2.062, 2.992, 5.631], [9.553, 6.292, 6.041], [6.739, 4.906, 8.44], [4.602, 10.347, 6.076], [10.162, 10.208, 6.508], [0.714, 2.523, 7.819], [4.682, 3.587, 5.194], [3.867, 2.398, 7.537], [7.85, 2.343, 13.866], [2.458, 1.89, 12.103], [0.279, 1.008, 5.711], [8.74, 2.03, 8.997], [8.429, 8.569, 9.343], [3.622, 2.554, 5.918], [9.884, 5.726, 12.577], [4.714, 9.74, 12.206], [9.426, 9.463, 12.017], [6.201, 0.14, 6.243], [4.479, 6.776, 8.91], [9.569, 5.857, 14.218], [0.661, 1.503, 10.196], [4.22, 1.172, 8.563], [3.268, 1.219, 9.8], [7.399, 4.626, 5.306], [4.439, 8.884, 5.369], [8.222, 4.952, 7.754], [5.248, 6.187, 5.272], [5.831, 1.397, 8.996], [1.017, 6.368, 7.748], [5.783, 4.693, 5.69], [9.318, 7.638, 8.376], [9.112, 4.527, 15.062], [0.248, 4.66, 11.618], [3.029, 3.387, 16.218], [4.772, 10.125, 13.806], [1.75, 4.46, 12.194], [8.778, 4.847, 6.207], [7.691, 7.472, 10.267], [7.301, 9.563, 6.746], [8.658, 9.953, 5.967], [6.757, 4.971, 12.442], [0.238, 8.515, 12.314], [10.303, 7.266, 7.132], [7.354, 1.685, 11.146], [10.142, 0.188, 8.063], [4.367, 7.405, 7.437], [7.182, 2.149, 9.596], [7.586, 9.566, 8.349], [0.325, 8.695, 6.478], [10.347, 1.604, 8.83], [0.586, 2.57, 6.203], [9.797, 3.362, 11.667], [6.732, 8.081, 6.344], [9.221, 9.518, 10.404], [1.988, 9.976, 11.15], [7.964, 10.11, 21.434], [4.465, 7.388, 21.633], [0.966, 8.862, 23.019], [3.818, 3.608, 13.617], [2.707, 2.466, 23.442], [9.712, 1.025, 21.912], [4.458, 4.858, 21.436], [9.712, 6.274, 21.92], [1.225, 2.867, 14.105], [4.467, 8.861, 23.023], [1.617, 0.937, 16.698], [4.432, 6.828, 17.777], [6.213, 1.024, 21.92], [2.706, 1.465, 19.773], [6.211, 2.463, 23.448], [8.134, 4.116, 17.545], [9.715, 10.157, 23.386], [0.963, 7.387, 21.631], [4.389, 1.696, 17.775], [8.23, 3.626, 19.544], [0.962, 2.138, 21.627], [9.715, 7.842, 19.913], [7.959, 3.61, 23.024], [4.506, 7.994, 15.95], [2.723, 6.647, 19.913], [6.11, 1.345, 19.766], [7.975, 2.96, 15.732], [6.599, 1.569, 16.507], [0.959, 3.609, 23.02], [6.218, 10.157, 23.396], [8.024, 6.997, 17.828], [6.314, 7.413, 15.716], [2.714, 7.718, 23.442], [8.038, 9.954, 18.215], [2.962, 9.126, 19.484], [4.501, 2.863, 19.508], [2.746, 10.685, 18.196], [4.721, 2.428, 15.762], [9.711, 2.463, 23.444], [2.713, 6.274, 21.918], [7.964, 7.388, 21.632], [1.07, 2.683, 16.016], [1.155, 8.02, 19.425], [7.962, 2.14, 21.63], [4.462, 7.788, 19.53], [3.071, 4.071, 18.967], [2.717, 10.16, 23.394], [9.716, 7.715, 23.447], [9.69, 4.934, 19.528], [7.824, 8.194, 19.373], [4.47, 10.108, 21.438], [4.463, 2.136, 21.634], [6.277, 6.673, 19.826], [7.966, 8.861, 23.02], [6.212, 6.273, 21.921], [3.732, 6.28, 15.371], [9.606, 0.468, 12.572], [2.712, 1.024, 21.917], [6.202, 4.906, 23.397], [0.969, 10.109, 21.433], [1.106, 6.875, 17.842], [4.459, 3.612, 23.022], [4.415, 9.669, 17.304], [9.608, 2.192, 19.647], [6.128, 10.774, 18.107], [7.953, 4.86, 21.439], [6.217, 7.714, 23.448], [0.959, 4.858, 21.437], [7.463, 6.688, 12.055], [9.705, 4.906, 23.393], [2.708, 4.909, 23.394], [5.502, 7.26, 12.508], [6.375, 5.628, 17.551], [8.896, 9.18, 15.525], [8.672, 2.036, 12.32], [-0.669, 10.415, 17.01], [8.158, 6.706, 14.082], [2.68, 5.415, 17.19], [6.252, 9.747, 14.417], [6.108, 3.97, 19.132], [3.127, 5.902, 9.233], [9.618, 1.936, 16.254], [8.136, 8.735, 12.704], [5.958, 9.138, 19.345], [5.124, 5.282, 13.827], [3.737, 9.125, 14.54], [0.867, 9.712, 18.353], [7.609, 8.517, 14.615], [4.473, 1.132, 14.306], [0.953, 3.505, 19.571], [9.798, 5.785, 17.2], [5.959, 4.067, 15.662], [0.765, 4.11, 17.396]]}, "run_times": ["melt and quench of 2 cells with the learned potential PET-MAD, 64 runs (165 atoms): 2,120 to 9,281 s each on 4 vCPUs (AMD EPYC, Intel Xeon).", "r²SCAN relaxation, 128 runs (165 atoms): 113 to 1,138 s each on 16 vCPUs (AMD EPYC, Intel Xeon).", "HSE06 single point, 4 runs (165 atoms): 720 to 931 s each on 16 vCPUs (Intel Xeon)."]}